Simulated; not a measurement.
{"formula": "La6RhGe2", "space_group": "P-62m", "property": "orbital make-up of the electronic states", "method": {"name": "r²SCAN, with Löwdin's projections of the states", "program": "our DFT code", "known_error": "In our tests on 61 crystals, our DFT code and VASP agreed within 0.05 eV on a centre and 1 point on a share nine times in ten, but another choice of orbitals often changes a share by 10 to 60% of itself, and typically moves a centre by 0.1 eV, or by 0.3 for an early metal's d and 0.7 for a metal's p."}, "notes": ["Our DFT code projects the states on free atoms' orbitals, made orthogonal by Löwdin's method, and our own script averages over energy, so counts and shares are approximate.", "A shell's centre is the mean energy of the middle 80% of its filled states, over all its element's atoms, and its marks are the means around their 10% and 90% points. Its count includes its share of the bonds, so a formally empty shell has one too.", "Energies are from the Fermi level, and states are counted down to −12 eV, or −17 for La 5d, Ge 4s and Ge 4p. A shell may have gaps between its marks, so its centre is a mean and needn't be a level. Weight in a distant band can pull a mark far out, and the centre too.", "Densities of states are of both spins, and are converged to about 5%, except beside narrow peaks and in dips. Those at the Fermi level are averaged over about 0.1 eV, so beside a steep edge they take in its tail.", "The rest of the states lies in shells that aren't named, such as most elements' outer s, or in no orbital, as between the atoms. Most metals' empty p shells aren't projected on, so their neighbours' counts and shares take in part of that weight.", "The d shell of La is wide enough to take in part of the neighbours' states, so its weight in the filled states and at the Fermi level can be too high.", "The f shell of La is empty in the free atom, so its count is mixed in from other states, and its weight in the filled states and at the Fermi level depends much on the projection."], "caution": "The crystal's structure or ground state is in some doubt; see the notes after the results.", "values": {"filled_shells": {"La 5d": {"electrons_per_atom": 2.2, "centre_eV": -1.65, "lower_mark_eV": -4.4, "upper_mark_eV": -0.3}, "La 4f": {"electrons_per_atom": 0.2, "centre_eV": -1.4, "lower_mark_eV": -3.2, "upper_mark_eV": -0.2}, "Rh 4d": {"electrons_per_atom": 8.2, "centre_eV": -2.63, "lower_mark_eV": -3.1, "upper_mark_eV": -1.8}, "Ge 4s": {"electrons_per_atom": 1.4, "centre_eV": -8.03, "lower_mark_eV": -8.3, "upper_mark_eV": -7.7}, "Ge 4p": {"electrons_per_atom": 2.9, "centre_eV": -1.89, "lower_mark_eV": -2.8, "upper_mark_eV": -1.1}}, "states_at_the_fermi_level_per_eV_per_atom": 1.11, "mean_states_per_eV_per_atom_in_ranges_from_the_fermi_level": {"−1.5 to 0 eV": 0.7, "−0.3 to 0 eV": 0.68, "0 to 0.3 eV": 1.46, "0 to 1.5 eV": 1.27}, "shares_at_the_fermi_level_percent": {"La 5d": 71, "La 4f": 8, "Rh 4d": 5, "Ge 4p": 5, "the rest": 11}, "states_at_the_fermi_level_per_eV_per_atom_of_its_element": {"La 5d": 1.18, "La 4f": 0.14, "Rh 4d": 0.48, "Ge 4s": 0.025, "Ge 4p": 0.24}}, "structure": {"cell": {"a": 8.144, "c": 4.499}, "sites": [["La", "3f", 0.4351, 0, 0], ["La", "3g", 0.7608, 0, 0.5], ["Rh", "1a", 0, 0, 0], ["Ge", "2d", "1/3", "2/3", 0.5]], "relaxed_in": "r²SCAN", "starting_structure": "a calculated one from the Alexandria database"}, "ground_state": {"method": "r²SCAN", "program": "our DFT code", "energy_above_hull_meV_per_atom": 55, "magnetic_order": "ferromagnetic", "kind_of_order_is_decided_in_this_method": false}, "notes_on_the_results": {"notes": ["Within 1.5 eV of the Fermi level the density of states, per eV and atom and averaged over about 0.1 eV, is highest (1.89) at the upper end of that range. Within 1.5 eV of the Fermi level it is lowest (0.25) at −1.15 eV.", "The remaining notes are on the crystal's structure and ground state.", "The magnetic order is undecided, since the lowest states are too close to rank with confidence. DFT often gives a metal weak moments that the real one lacks, so this one's may not be real."]}, "run_times": {"this_property": ["Our DFT code, r²SCAN single point with density of states, 3 runs (9 atoms, 1,500-point k-mesh for the density of states, spin-polarised): from 82 s (200 k-points) to 3.4 min (768 k-points) on 16 vCPUs (AMD EPYC), summing to 8.0 min."]}}